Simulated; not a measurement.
{"formula": "CuCl", "space_group": "F-43m", "property": "relaxed structure and ground state", "method": {"name": "r²SCAN+D4", "program": "dft", "in_general": "The crystal is relaxed with density functional theory in a plane-wave PAW code, using r²SCAN+D4, with spin. That is r²SCAN, a meta-GGA functional, with the D4 correction for dispersion forces. DFT starts from a learned potential's guess (PET-MAD or PET-OMat) where that lies near the starting structure, and from the starting structure too where the guess goes far. A few collinear magnetic orders are tried wherever a moment survives, and the relaxation keeps the starting symmetry unless such an order lowers it. All this is at 0 K, for perfectly ordered crystals, without zero-point energy, spin–orbit coupling or a Hubbard U. D4 adds an attraction between pairs of atoms, whose strength goes by their elements, their numbers of neighbours and their estimated charges, and a term for triples. For many elements the pairs' strength can change abruptly with the number of neighbours, which put steps of up to 40 meV per atom in the energies of their measured crystals as we scaled the cells. Such steps turned up with Be, Na, Mg, K, Ca, Cr, Mn, Fe, Co, Ni, Rb, Sr, Tc, Ru, Pd, In, Sn, Cs, Ba, Eu, Re, Os, Tl and Pb, though seldom with some of them. Smaller ones, of up to about 7 meV per atom, also turned up with some of the other elements, most often Mo and W.", "caveats": ["r²SCAN binds monovalent Cu in halides too weakly against divalent Cu and the metal, by 0.3 to 0.5 eV for each Cu atom in our tests against measurement. So it makes the real CuCl, CuBr and CuI unstable, and halides with less Cu too stable."]}, "notes": ["r²SCAN binds monovalent Cu in halides too weakly against divalent Cu and the metal, by 0.3 to 0.5 eV for each Cu atom in our tests against measurement. So it makes the real CuCl, CuBr and CuI unstable, and halides with less Cu too stable."], "structure": {"cell": {"a": 5.331}, "sites": [["Cu", "4a", 0, 0, 0], ["Cl", "4c", 0.25, 0.25, 0.25]], "relaxed_in": "r²SCAN+D4", "starting_structure": "a measured one from the Crystallography Open Database", "before_relaxation": {"space_group": "F-43m", "cell": {"a": 5.42}, "sites": [["Cu", "4a", 0, 0, 0], ["Cl", "4c", 0.25, 0.25, 0.25]]}}, "values": {"volume_Å3_per_atom": 18.94, "density_g_per_cm3": 4.34, "formation_energy_eV_per_atom": -0.564, "band_gap_eV": 1.0, "least_direct_gap_eV": 1.0, "magnetic_order": "none"}, "measured": ["Measured at an unlisted temperature: a = 5.420 Å (Hull and Keen, Physical Review B, 1994; COD 9013925). The relaxed volume is 4.8% smaller."], "notes_on_the_results": {"notes": ["Relaxed CuCl: space group F-43m, 2 atoms in the primitive cell, 18.94 Å³ per atom, 4.34 g/cm³", "Neighbours: Cu has 4 Cl at 2.31 Å [CuCl₄ tetrahedron]. Cl has 4 Cu at 2.31 Å. The shortest Cu–Cu distance is 3.77 Å.", "Formation energy: −0.564 eV per atom, from fcc Cu (space group Fm-3m) and Cl₂ molecules.", "Magnetism: no moments. No lower state came from starting with parallel or opposed spins.", "Band gap (r²SCAN+D4): 1.00 eV, direct, at Γ."]}, "run_times": {"this_calculation": ["r²SCAN+D4 single point, 4 runs: from 1 s (2 atoms, 6×6×6 k-mesh, light settings) to 6 s (4 atoms, 108 k-points, spin-polarised, light settings) on 4 vCPUs, summing to 11 s.", "r²SCAN+D4 relaxation (2 atoms, 8×8×8 k-mesh, 4 steps): 5 s on 4 vCPUs (Intel Xeon).", "r²SCAN+D4 single point with band energies, 2 runs (2 atoms, 6×6×6 k-mesh): 1 s (bands at 2 k-points) and 3 s (bands at 68 k-points) on 4 vCPUs (Intel Xeon).", "Together these used 80 vCPU-seconds."]}}